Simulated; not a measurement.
{"formula": "ZnSeO4", "space_group": "Pmn2_1", "property": "spin–orbit splittings at the band edges", "method": {"name": "r²SCAN with spin–orbit coupling", "program": "dft", "known_error": "In our tests on 11 semiconductors with no atom heavier than tellurium, r²SCAN's split-off energies were typically 5% under the measured ones (in Carrier and Wei, arXiv:cond-mat/0403409), while its gaps are usually too narrow, and its spin splittings have had only one test against measurement (Sakano et al., arXiv:1205.3005)."}, "notes": ["The bands, and so the gap, were made self-consistent with spin–orbit coupling, with no atom moved.", "Coordinates of k are in the reciprocal axes of the conventional cell.", "The remaining notes are on the crystal's structure and ground state.", "The gap in r²SCAN is typically 20 to 30% too narrow, by our tests."], "caution": "The crystal's structure or ground state is in some doubt; see the notes after the results.", "values": {"r²SCAN_gap_without_the_coupling_eV": 3.22, "r²SCAN_gap_with_the_coupling_eV": 3.22, "valence_top_at": "zone-boundary point k = (0, 0.5, 0)", "conduction_bottom_at": "Γ", "valence_spin_splitting_meV": 0, "valence_spin_splitting_coefficient_α_eV_Å": "under 0.05", "conduction_spin_splitting_meV": 0, "conduction_spin_splitting_coefficient_α_eV_Å": "under 0.05"}, "structure": {"cell": {"a": 5.964, "b": 4.912, "c": 4.795}, "sites": [["Zn", "2a", 0, 0.0685, 0], ["Se", "2a", 0, 0.6556, 0.4393], ["O", "2a", 0, 0.3417, 0.3346], ["O", "2a", 0, 0.6885, 0.7775], ["O", "4b", 0.2145, 0.8268, 0.2977]], "relaxed_in": "r²SCAN", "starting_structure": "a calculated one from the Open Quantum Materials Database"}, "ground_state": {"method": "r²SCAN", "program": "dft", "energy_above_hull_meV_per_atom": 39, "magnetic_order": "none"}, "notes_on_the_results": {"notes": ["Without the coupling, neither edge is a threefold level that lies clear of the other bands, so no split-off energy is given.", "Spins at the valence edge: the band's two branches lie within 1 meV of each other. Near the zone-boundary point k = (0, 0.5, 0) they have no splitting that is linear in k, or one with a coefficient under 0.05 eV Å. The fit gives about 0.016, which is too small to be resolved here.", "Spins at the conduction edge: the band's two branches lie within 1 meV of each other. Near Γ they have no splitting that is linear in k, or one with a coefficient under 0.05 eV Å.", "The remaining notes are on the crystal's structure and ground state.", "The crystal lies 39 meV per atom above another structure of this formula, one from the Materials Project in space group Pnma."]}, "run_times": {"this_property": ["r²SCAN+SOC single point with band energies (12 atoms, 72 k-points, with a search for the band edges over many further k-points): 34 s on 16 vCPUs (Intel Xeon)."]}}